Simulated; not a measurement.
{"material": "amorphous Zr₀.₆Ga₀.₄O₁.₈ on 4H-SiC", "family": "amorphous insulators on GaN and silicon carbide", "design": {"channel": "4H-SiC", "host": "Zr", "guest": "Ga", "share": 0.4, "nitrogen": 0}, "what": "one cell of amorphous Zr₀.₆Ga₀.₄O₁.₈", "formula": "Ga16Zr24O72", "method": "Quenched from the melt with the learned potential PET-MAD, which also gave the vibrations, and relaxed with its cell in r²SCAN (our DFT code). The gap with vibrations is from one snapshot, so its difference from the gap at rest is noisy. A gap is at Γ. It passes over one filled level for every 20 anions, and up to as many empty ones that are spread over fewer than ten atoms. The optical permittivity is from r²SCAN in VASP.", "check_against_measurements": {"summary": "Barriers for holes were compared with 18 photoemission values from three groups, mostly of simple oxides on GaN. A change of insulator within one group's values was 0.63 eV off, against 1.03 eV for predicting no change, but among the metal oxides alone it was hardly better than predicting no change. Barriers for electrons failed the same check (1.6 eV off, no better than no change), and oxynitrides, the interface's own dipole and the other properties are unchecked.", "properties": {"barrier for holes": {"bar": "missed, with an error in a change of 0.63 eV, where 0.5 was allowed and predicting no change gives 1.03", "least_change_taken_as_resolved": "0.65 eV"}}, "failed": {"barrier for electrons": "an error in a change of 1.63 eV, against a bar of 0.50 and 1.60 for predicting no change"}}, "known_limit": "Against 12 measured cases on GaN and SiC, ten of this method's conduction edges were within about 0.8 eV, as often high as low. MgO's was about 3 eV too low, and that of an oxide of Al and Ti 1.5 eV too high. So a change in the barrier for electrons between insulators was no better than predicting none.", "caveats": ["By our own rule, a cell is partly crystallised if its cations' strongest Bragg peak is over half a perfect crystal's. Glassy ones have 0.15 to 0.4 of it, and some lie between.", "The hybrid's gaps of these glasses can miss those of real films by about 2 eV either way. Silica's is 9.9 eV against a measured 8.9 (Afanas'ev and Stesmans, 2000), and MgO's barriers on GaN are 2.3 eV for holes and 0.1 for electrons, against a measured 1.2 and 2.8 (Supardan and colleagues, 2019)."], "quench_ps": 14.7, "partly_crystallised": false, "density_g_cm3": 5.448, "optical_permittivity_zz": 4.325, "gap_ev": {"r2scan": 4.157, "hse06": 5.266, "dielectric_dependent_pbe0": 5.843, "dielectric_dependent_pbe0_with_vibrations": 5.654}, "cations": {"Ga": {"anions_around": 4.688, "median_bond_angstrom": 1.892}, "Zr": {"anions_around": 7.0, "median_bond_angstrom": 2.169}}, "largest_force_left_ev_angstrom": 0.031, "structure_from_learned_potential": {"lattice_angstrom": [[11.101, 0.0, 0.0], [0.0, 11.101, 0.0], [0.0, 0.0, 11.101]], "sites_fractional": [["O", 0.8794, 0.7237, 0.9444], ["O", 0.0945, 0.7035, 0.8774], ["O", 0.6229, 0.4926, 0.9766], ["Zr", 0.1613, 0.4349, 0.7902], ["O", 0.9801, 0.0227, 0.5467], ["Zr", 0.9136, 0.3497, 0.9688], ["Zr", 0.8389, 0.2138, 0.22], ["O", 0.3898, 0.2312, 0.5331], ["Zr", 0.6993, 0.8599, 0.7215], ["O", 0.0433, 0.4786, 0.9391], ["O", 0.4379, 0.6517, 0.9886], ["O", 0.5488, 0.3263, 0.7626], ["O", 0.3669, 0.1155, 0.7981], ["O", 0.1066, 0.0756, 0.7275], ["O", 0.1612, 0.102, 0.0436], ["Zr", 0.5161, 0.6571, 0.6127], ["Ga", 0.9713, 0.8238, 0.8402], ["Zr", 0.2781, 0.7194, 0.8738], ["O", 0.4459, 0.8725, 0.1497], ["Zr", 0.2609, 0.2568, 0.0586], ["O", 0.5641, 0.9818, 0.3959], ["Ga", 0.7302, 0.9884, 0.4331], ["Ga", 0.6432, 0.3938, 0.3908], ["Zr", 0.247, 0.1947, 0.6475], ["O", 0.5732, 0.1532, 0.9853], ["O", 0.7565, 0.8526, 0.3353], ["O", 0.0541, 0.5709, 0.2107], ["O", 0.4247, 0.3313, 0.9752], ["Ga", 0.9932, 0.1359, 0.4263], ["O", 0.2838, 0.5234, 0.8931], ["O", 0.0476, 0.9407, 0.9354], ["O", 0.4277, 0.7258, 0.4613], ["Ga", 0.9346, 0.6472, 0.6311], ["O", 0.6717, 0.7207, 0.1038], ["O", 0.0438, 0.4818, 0.4262], ["O", 0.326, 0.3632, 0.7192], ["Zr", 0.7549, 0.5997, 0.8796], ["O", 0.6289, 0.3318, 0.5388], ["Ga", 0.3353, 0.5588, 0.0919], ["O", 0.5008, 0.8698, 0.6548], ["O", 0.4959, 0.3349, 0.3309], ["Ga", 0.9691, 0.6083, 0.3479], ["O", 0.2177, 0.6972, 0.0582], ["O", 0.3601, 0.037, 0.34], ["O", 0.2161, 0.8748, 0.4525], ["Zr", 0.4206, 0.532, 0.353], ["Zr", 0.0165, 0.6357, 0.0348], ["Ga", 0.7538, 0.7048, 0.4201], ["Ga", 0.3009, 0.7923, 0.1701], ["O", 0.0128, 0.8067, 0.6764], ["O", 0.3165, 0.0116, 0.6055], ["O", 0.1896, 0.9018, 0.2045], ["Zr", 0.1332, 0.9209, 0.6107], ["O", 0.4032, 0.6423, 0.7498], ["Zr", 0.4114, 0.906, 0.4847], ["Zr", 0.7365, 0.3573, 0.6876], ["O", 0.8743, 0.0694, 0.1012], ["O", 0.2461, 0.8427, 0.7361], ["O", 0.7227, 0.3741, 0.2439], ["O", 0.8431, 0.9529, 0.8136], ["O", 0.3383, 0.6482, 0.2438], ["O", 0.6664, 0.9492, 0.0965], ["O", 0.8266, 0.4357, 0.8265], ["O", 0.9207, 0.7057, 0.473], ["Zr", 0.552, 0.8295, 0.9874], ["Ga", 0.4671, 0.3549, 0.6116], ["O", 0.7576, 0.2678, 0.0407], ["O", 0.9343, 0.1777, 0.8805], ["O", 0.2748, 0.4141, 0.3631], ["O", 0.8157, 0.7062, 0.732], ["O", 0.6167, 0.5311, 0.7266], ["Zr", 0.0352, 0.9708, 0.1193], ["O", 0.7355, 0.1799, 0.7782], ["Ga", 0.0902, 0.1073, 0.8923], ["O", 0.3896, 0.8722, 0.9103], ["Zr", 0.4758, 0.4995, 0.8607], ["O", 0.9813, 0.3179, 0.1334], ["O", 0.1985, 0.2337, 0.2353], ["Zr", 0.6858, 0.5517, 0.1625], ["O", 0.8138, 0.6201, 0.2849], ["O", 0.9676, 0.2818, 0.3529], ["O", 0.4478, 0.502, 0.5364], ["O", 0.9422, 0.8131, 0.1458], ["Zr", 0.103, 0.3926, 0.2698], ["O", 0.4156, 0.1853, 0.1659], ["O", 0.6128, 0.5605, 0.3641], ["Ga", 0.1919, 0.0018, 0.3427], ["O", 0.0379, 0.0434, 0.2924], ["Zr", 0.3391, 0.2374, 0.3541], ["O", 0.2342, 0.4274, 0.1179], ["O", 0.4959, 0.4855, 0.1683], ["O", 0.0538, 0.537, 0.6765], ["O", 0.8182, 0.1133, 0.3751], ["O", 0.6234, 0.7308, 0.8496], ["Zr", 0.5668, 0.2972, 0.1198], ["Ga", 0.7789, 0.8377, 0.1691], ["Zr", 0.8873, 0.0991, 0.6919], ["Ga", 0.4823, 0.211, 0.8614], ["O", 0.1759, 0.1475, 0.4637], ["Ga", 0.9863, 0.4068, 0.5669], ["O", 0.6693, 0.746, 0.5553], ["O", 0.8385, 0.4903, 0.5839], ["O", 0.8824, 0.2617, 0.6087], ["O", 0.6204, 0.9586, 0.8637], ["O", 0.6445, 0.1591, 0.2185], ["Zr", 0.7454, 0.0867, 0.9468], ["Ga", 0.3833, 0.9488, 0.7586], ["O", 0.165, 0.2737, 0.8902], ["O", 0.8402, 0.5264, 0.0505], ["Zr", 0.519, 0.0283, 0.2199], ["O", 0.1109, 0.3164, 0.6417], ["O", 0.7472, 0.9921, 0.5983]]}, "structure_after_r2scan": {"lattice_angstrom": [[11.058, -0.022, 0.038], [-0.022, 10.993, -0.04], [0.038, -0.04, 11.175]], "sites_fractional": [["O", 0.8813, 0.7231, 0.9427], ["O", 0.0963, 0.697, 0.8739], ["O", 0.6211, 0.4891, 0.9763], ["Zr", 0.1609, 0.4394, 0.7924], ["O", 0.9807, 0.0198, 0.5452], ["Zr", 0.91, 0.3503, 0.9709], ["Zr", 0.8385, 0.2123, 0.2212], ["O", 0.388, 0.2341, 0.5344], ["Zr", 0.6994, 0.8586, 0.7211], ["O", 0.0442, 0.4749, 0.9405], ["O", 0.4385, 0.6543, 0.9889], ["O", 0.5525, 0.3199, 0.7606], ["O", 0.3668, 0.1155, 0.7972], ["O", 0.103, 0.0759, 0.7265], ["O", 0.1598, 0.104, 0.0437], ["Zr", 0.5136, 0.6574, 0.6153], ["Ga", 0.9746, 0.8216, 0.8388], ["Zr", 0.2787, 0.7216, 0.875], ["O", 0.4461, 0.8737, 0.1489], ["Zr", 0.2627, 0.257, 0.0588], ["O", 0.5639, 0.9816, 0.3973], ["Ga", 0.7299, 0.9854, 0.4351], ["Ga", 0.6443, 0.3952, 0.3914], ["Zr", 0.2491, 0.1965, 0.652], ["O", 0.5738, 0.1508, 0.986], ["O", 0.7525, 0.8496, 0.3337], ["O", 0.054, 0.572, 0.2101], ["O", 0.426, 0.3288, 0.9732], ["Ga", 0.9903, 0.1356, 0.4271], ["O", 0.2843, 0.5232, 0.9008], ["O", 0.051, 0.9387, 0.9352], ["O", 0.4267, 0.7249, 0.4618], ["Ga", 0.93, 0.6453, 0.6286], ["O", 0.6733, 0.72, 0.0988], ["O", 0.0432, 0.4838, 0.4253], ["O", 0.3329, 0.3711, 0.7237], ["Zr", 0.7525, 0.6004, 0.8809], ["O", 0.6318, 0.3317, 0.5379], ["Ga", 0.3365, 0.5596, 0.0913], ["O", 0.4991, 0.869, 0.655], ["O", 0.4948, 0.3402, 0.3351], ["Ga", 0.968, 0.6104, 0.3464], ["O", 0.2146, 0.7014, 0.0585], ["O", 0.3612, 0.0396, 0.3418], ["O", 0.2165, 0.8757, 0.451], ["Zr", 0.4199, 0.5355, 0.354], ["Zr", 0.0174, 0.6362, 0.0346], ["Ga", 0.7463, 0.6991, 0.4173], ["Ga", 0.2998, 0.794, 0.1707], ["O", 0.0122, 0.804, 0.6752], ["O", 0.3151, 0.0129, 0.6052], ["O", 0.1914, 0.9074, 0.2048], ["Zr", 0.1323, 0.9193, 0.609], ["O", 0.3986, 0.6408, 0.7509], ["Zr", 0.4107, 0.9068, 0.4845], ["Zr", 0.7379, 0.355, 0.6874], ["O", 0.8749, 0.0677, 0.1025], ["O", 0.2437, 0.8438, 0.7373], ["O", 0.7228, 0.3747, 0.2443], ["O", 0.8452, 0.9511, 0.8126], ["O", 0.3385, 0.6497, 0.2422], ["O", 0.6678, 0.9495, 0.0948], ["O", 0.8252, 0.4357, 0.8263], ["O", 0.9136, 0.7045, 0.4721], ["Zr", 0.5506, 0.8303, 0.987], ["Ga", 0.4704, 0.3562, 0.6121], ["O", 0.7563, 0.266, 0.0423], ["O", 0.9359, 0.1773, 0.8831], ["O", 0.2732, 0.4181, 0.3628], ["O", 0.8135, 0.704, 0.7327], ["O", 0.6123, 0.5292, 0.726], ["Zr", 0.0368, 0.9707, 0.1194], ["O", 0.7392, 0.178, 0.7781], ["Ga", 0.0922, 0.1075, 0.892], ["O", 0.3893, 0.8762, 0.9104], ["Zr", 0.4729, 0.4948, 0.8592], ["O", 0.9801, 0.3179, 0.1333], ["O", 0.1993, 0.2332, 0.2357], ["Zr", 0.6866, 0.5515, 0.1612], ["O", 0.8151, 0.6204, 0.2794], ["O", 0.9663, 0.2817, 0.352], ["O", 0.4488, 0.5025, 0.5349], ["O", 0.9428, 0.8116, 0.1441], ["Zr", 0.1013, 0.3931, 0.2691], ["O", 0.4166, 0.1868, 0.1666], ["O", 0.616, 0.5651, 0.3652], ["Ga", 0.1909, 0.0061, 0.3442], ["O", 0.0349, 0.0425, 0.2929], ["Zr", 0.3379, 0.2411, 0.3564], ["O", 0.2342, 0.4276, 0.1185], ["O", 0.4965, 0.4867, 0.169], ["O", 0.0512, 0.5374, 0.6766], ["O", 0.8161, 0.1126, 0.3765], ["O", 0.6209, 0.7302, 0.8485], ["Zr", 0.5686, 0.2972, 0.1172], ["Ga", 0.7789, 0.8378, 0.1684], ["Zr", 0.8912, 0.0974, 0.6929], ["Ga", 0.4864, 0.2064, 0.861], ["O", 0.1746, 0.1492, 0.4636], ["Ga", 0.9896, 0.4077, 0.5671], ["O", 0.6681, 0.7449, 0.5566], ["O", 0.8377, 0.4882, 0.5828], ["O", 0.8877, 0.2602, 0.6096], ["O", 0.6211, 0.9592, 0.8628], ["O", 0.6442, 0.1597, 0.2197], ["Zr", 0.7478, 0.0836, 0.9464], ["Ga", 0.3819, 0.9482, 0.7577], ["O", 0.1722, 0.2712, 0.8845], ["O", 0.8398, 0.5259, 0.0489], ["Zr", 0.5184, 0.0296, 0.2225], ["O", 0.1166, 0.3203, 0.6429], ["O", 0.7484, 0.9908, 0.5987]]}, "run_times": ["r²SCAN and HSE06 on the channel's crystal in our DFT code (8 atoms): 8 s on 16 vCPUs (Intel Xeon).", "melt, quench and vibrations of the glass with PET-MAD, 6 runs (112 atoms): 2,018 to 3,136 s each on 4 vCPUs (AMD EPYC).", "r²SCAN relaxation of the glass in our DFT code, 6 runs (112 atoms): 100 to 1,210 s each on 16 vCPUs (AMD EPYC, Intel Xeon).", "levels of the glass in our DFT code, once with HSE06 and twice with dielectric-dependent PBE0, 6 runs (112 atoms): 332 to 694 s each on 16 vCPUs (AMD EPYC, Intel Xeon).", "melt and quench of the insulator on the channel with PET-MAD, 10 runs (278 atoms): 1,293 to 3,552 s each on 16 vCPUs (AMD EPYC).", "r²SCAN relaxation of the stack in our DFT code, 10 runs (374 atoms): 189 to 308 s each on 16 vCPUs (AMD EPYC, Intel Xeon)."]}